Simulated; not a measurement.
{"formula": "Cs2IrI2Br4", "space_group": "I4/mmm", "property": "a calculation that gave no result", "of": {"calculation": "magnetocrystalline anisotropy", "settings": {"functional": "r2SCAN", "self-consistent": false}}, "method": {"name": "magnetocrystalline anisotropy, for the crystal as relaxed in r²SCAN+rVV10", "program": "dft"}, "notes": ["The remaining notes are on the crystal's structure and ground state.", "Without a U, r²SCAN+rVV10 can turn an insulating oxide or halide with moments into a metal.", "The magnetic orders were compared without spin–orbit coupling, which is strong on Ir, and can change which is lowest.", "r²SCAN+rVV10 can give a metal moments that are too large, or that the real one lacks, and can choose the wrong order."], "caution": "The crystal's structure or ground state is in some doubt; see the notes after the results.", "structure": {"cell": {"a": 7.958, "c": 9.858}, "sites": [["Cs", "4d", 0, 0.5, 0.25], ["Ir", "2a", 0, 0, 0], ["I", "4e", 0, 0, 0.2697], ["Br", "8h", 0.2224, 0.2224, 0]], "relaxed_in": "r²SCAN+rVV10", "starting_structure": "a calculated one from the Alexandria database"}, "ground_state": {"method": "r²SCAN+rVV10", "program": "dft", "energy_above_hull_meV_per_atom": 21, "magnetic_order": "ferromagnetic"}, "notes_on_the_results": {"notes": ["The anisotropy is not settled, since the spins' response to spin–orbit coupling could not be solved.", "The remaining notes are on the crystal's structure and ground state.", "The Ir ions lie on a symmetry axis and, by a rough count from the net moment, may have their d level partly filled. Uniform strains that split it led to no clearly lower state, but no run started from a Jahn–Teller distortion that alternates from ion to ion. So r²SCAN+rVV10 could have missed a gap that needs such a distortion, or an order of the orbitals or charges.", "Spin–orbit coupling takes the ground state's density of states at the Fermi level from 0.57 to 0.30 per eV per atom. So large a change may come from a sharp peak, and is then unreliable.", "Spin–orbit coupling takes the ground state's largest spin moment from 0.45 to 0.30 μB."]}, "run_times": {"this_calculation": ["r²SCAN single point with force-theorem magnetic anisotropy, stopped by an error (9 atoms, 5×5×5 k-mesh, spin-polarised): 22 s on 16 vCPUs (Intel Xeon)."]}}